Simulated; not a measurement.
{"formula": "ZnS", "space_group": "P3m1", "property": "Bader charges", "method": {"name": "r²SCAN, with Bader's analysis of the density", "program": "our DFT code", "known_error": "In our tests on over 100 crystals, our DFT code's and VASP's mean charges of an element differed by 0.01 e in the median, and by about 0.3 e at most, in perchlorates, where our DFT code's match a calculation with all the electrons."}, "notes": ["A Bader charge is not an oxidation state: in a salt it's usually smaller, and in an alloy it also counts how the atoms share the space.", "Our own script averages the atoms' charges, and gives any maximum of the density on a bond between two like atoms of a non-metal or metalloid to those atoms.", "The remaining notes are on the crystal's structure and ground state.", "The gap in r²SCAN is typically 20 to 30% too narrow, by our tests."], "values": {"mean_charges_e": {"Zn": 0.97, "S": -0.97}, "mean_basin_volumes_Å3": {"Zn": 13.1, "S": 26.0}}, "structure": {"cell": {"a": 3.81, "c": 62.288}, "sites": [["Zn", "1a", 0, 0, 0], ["Zn", "1a", 0, 0, 0.1001], ["Zn", "1a", 0, 0, 0.2001], ["Zn", "1a", 0, 0, 0.3501], ["Zn", "1a", 0, 0, 0.5], ["Zn", "1a", 0, 0, 0.7], ["Zn", "1a", 0, 0, 0.8001], ["Zn", "1b", "1/3", "2/3", 0.1501], ["Zn", "1b", "1/3", "2/3", 0.3], ["Zn", "1b", "1/3", "2/3", 0.4001], ["Zn", "1b", "1/3", "2/3", 0.55], ["Zn", "1b", "1/3", "2/3", 0.65], ["Zn", "1b", "1/3", "2/3", 0.85], ["Zn", "1b", "1/3", "2/3", 0.9501], ["Zn", "1c", "2/3", "1/3", 0.05], ["Zn", "1c", "2/3", "1/3", 0.2501], ["Zn", "1c", "2/3", "1/3", 0.4501], ["Zn", "1c", "2/3", "1/3", 0.6], ["Zn", "1c", "2/3", "1/3", 0.75], ["Zn", "1c", "2/3", "1/3", 0.9], ["S", "1a", 0, 0, 0.0626], ["S", "1a", 0, 0, 0.1627], ["S", "1a", 0, 0, 0.3125], ["S", "1a", 0, 0, 0.4625], ["S", "1a", 0, 0, 0.6625], ["S", "1a", 0, 0, 0.7626], ["S", "1a", 0, 0, 0.9625], ["S", "1b", "1/3", "2/3", 0.1126], ["S", "1b", "1/3", "2/3", 0.2626], ["S", "1b", "1/3", "2/3", 0.3626], ["S", "1b", "1/3", "2/3", 0.5125], ["S", "1b", "1/3", "2/3", 0.6126], ["S", "1b", "1/3", "2/3", 0.8125], ["S", "1b", "1/3", "2/3", 0.9126], ["S", "1c", "2/3", "1/3", 0.0125], ["S", "1c", "2/3", "1/3", 0.2126], ["S", "1c", "2/3", "1/3", 0.4126], ["S", "1c", "2/3", "1/3", 0.5625], ["S", "1c", "2/3", "1/3", 0.7125], ["S", "1c", "2/3", "1/3", 0.8625]], "relaxed_in": "r²SCAN", "starting_structure": "a calculated one from the Materials Project"}, "ground_state": {"method": "r²SCAN", "program": "our DFT code", "energy_above_hull_meV_per_atom": 0, "magnetic_order": "none"}, "run_times": {"this_property": ["Our DFT code, r²SCAN single point with Bader charges (40 atoms, 100 k-points): 42 s on 16 vCPUs (Intel Xeon)."]}}